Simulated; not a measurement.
{"film": "Ni2Si", "face": "δ-Ni₂Si(100)", "precursor": "Ni(CH2CHCH2)2", "co_reactants": ["SiH3Cl"], "about": "A calculated cycle of thermal atomic layer deposition (ALD), in growth on one face of the film itself, so it says nothing of nucleation on another material. Its values are calculated, and use a measurement only where they say so. The precursor and the process may never have been tried, and volatility wasn't calculated. * marks an adsorbed species, (g) a gas and (s) a solid. Formulas show which atoms are joined, and no multiple bonds.", "caveat": "In rev-vdW-DF2's tests of this slab with Cl, CO and an adatom, a finer k-mesh than the energies' moved an energy of adsorption by up to 0.007 eV (0.5%), a wider cell (where the site was the same) by 0.009 eV (0.7%), and more held layers by 0.07 eV (5.0%), where the percentages are of those energies' mean size. The film is taken to be this form of the crystal, though it may grow in another, or be amorphous.", "series": ["Thermal ALD on δ-Ni₂Si(100) with SiH3Cl, in which the metal's precursor changes", "Thermal ALD on δ-Ni₂Si(100) from Ni(CH2CHCH2)2, in which the co-reactant changes", "Thermal ALD from Ni(CH2CHCH2)2 and SiH3Cl, in which the film or its face changes"], "conditions": "Ni(CH2CHCH2)2 at 10 Pa for 2 s, then SiH3Cl at 100 Pa for 10 s, each followed by 5 s in vacuum.", "method": {"slab": "The slab was cut from the crystal at rev-vdW-DF2's lattice (a = 5.016, b = 3.715, c = 7.040 Å), and is 6.9 Å thick, with its lowest 44% of atoms held and Ni outermost. In rev-vdW-DF2 it had the lowest surface energy, by only 1 to 3%, of 57 endings of 9 low-index faces that aren't polar, each in its smallest cell, at chemical potentials midway between those of the film's equilibria with its two neighbouring solids.", "dft": "Plane-wave PAW DFT in our DFT code. Each adsorbed fragment and each step was calculated alone on a slab about 11 to 14 Å wide. Learned potentials proposed poses and paths, and rev-vdW-DF2 gave the structures and the adsorbates' harmonic vibrations. r²SCAN+rVV10, optB88-vdW and RPBE are single points on those. optB88-vdW is close kin to rev-vdW-DF2, so their agreement shows little. RPBE has no dispersion, and can leave a molecule unbound on those structures, which acts as a false barrier to its landing, so its kinetics means little for bulky precursors.", "network": "The steps were listed by rule: the loss of each ligand, the scissions of small fragments, chosen transfers of H and of ligands, and the ways to volatile products. A step outside that list may be faster. A metal complex or silane that any of our cycles doses is taken only in the pose in which it lands, even where a step makes it on the face. Some have a form that is lower by 0.2 to about 2 eV, so such a step can be far too slow. A larger ligand breaks down only by the one or two routes that a rough search with the learned potential PET-MAD found easiest, and takes H in one order. That choice matters: for one Ru precursor, adding other cycles' carbon fragments cut the growth 7 to 600 times, and the precursor's own deposition thousands of times.", "rates": "Harmonic transition-state theory, on the adsorbates' own modes less a saddle's lowest, with those under 50 cm⁻¹ raised to that, and ideal gases with their full entropy. There's no tunnelling, and equivalent paths count once. Diffusion and a molecule's landing in its adsorbed state are assumed to have no barrier. An atom joins or leaves a solid, with no barrier, as a bare adatom. On a flat face a lone one usually lies well above the solid, so the last ligand may leave more easily at a real step or island. A metal atom can also do so with one of the face's O, as at a kink, and in a further run with one halogen. Either can give etching, which may or may not be real. Where DFT's layers of a compound film's own elements, or of Al or Zn, gather into islands, atoms also pass straight between those and the solids, which can speed etching as well as growth, though a step's values are a lone adatom's. Other atoms first have to leave theirs.", "simulation": "Our own mean-field rate equations, with 15 sites a nm² and nothing fitted to measurements, ran from the clean face for up to 100 cycles. Residues can go on building up for thousands, so even a growth that isn't marked as still changing may later fall, or stop. By-products never return, one with a metal, Si or B but no C or H leaves no faster than its vapour pressure in that functional allows (where it isn't also a reactant, and the calculated solids and 100 Pa of O2 can make it up; RPBE's is often many powers of ten above the others', and can give false etching), and the face keeps its structure. In a cycle, residues stay on top and block the face, and a solid that their chemical potentials favour is only noted. The precursor was also run by itself, on the steps that all its cycles on this face share, and once more with its metal's carbides, nitrides, oxides and phosphides free to grow and one atomic layer of the film within reach. Any carbon of its own can also become graphite, with no barrier, in a third such run, and in no other. In those three its own O, and its N except on a nitride, are crowded as its other fragments are. No other solid has a surface of its own, so the model can miss the growth of an oxide that ends a real window. The cycles ended sooner only where they repeated exactly, or were very slow to integrate. Any others are marked as still changing if their deposit varied by over 5% plus 0.005 atoms a nm² in the last 30, unless they swing. A swing's mean can depend on the time steps. The metal and each calculated compound of the film's two elements can grow, with no barrier to nucleation or to mixing, though a bare metal atom reaches a compound only through its pure solid, and one atomic layer of the earlier film can react in each cycle, or in the whole of a reactant's run by itself. Many windows rest on that depth. Si or B that nothing takes up stays adsorbed, so its dose limits itself by assumption. Bare foreign adatoms that are under 1e-20 a site name no solid, unless the face also holds islands of them, or bare carbon chains.", "crowding": "A fragment's binding weakens as in DFT's layers of it, or of one with the same two or more atoms other than H, and steeply beyond the densest, which a small cell can make too sharp for a large ligand. Any other, and NH3, is raised by the layer's spreading pressure times its van der Waals footprint, and if it's volatile by at most its binding. Any attraction in DFT's layers is left out, unless single atoms gather into islands. A gas with a calculated vapour pressure counts as volatile above 1e-4 Pa, a sharp switch that can itself start or stop the growth. Only this cycle's own layers lend their curves, so another cycle on this face may crowd the same fragment differently. A molecule that may lie on top of the layer takes almost no room, so one that evaporates slowly can pile up past a layer. A metal complex's saddle is raised as its reactants are, and any other by the mean of its two sides. There are no hydrogen bonds between unlike species, so NH3 and H2O are hindered too much. In 5678 of our rev-vdW-DF2 calculations of a fragment or a saddle in a layer of another, made after this rule was chosen, the mean rise was 0.52 eV, and 0.80 eV by this rule, whose mean error was 0.50 eV (77% of the rises' mean size). 40% of those layers were of O, CO, Cl or F, and 75% on pure metals. A full layer can jam, since a step's products need their whole size in it, which can give a false lack of growth. Growth can be very sensitive to those sizes: making one residue 7% smaller cut one cycle's a hundredfold, and giving fragments that differ only in H their own sizes, in place of one, moved some onsets by over 200 K, in several functionals alike. The model also assumes that H crowds only H, that bare metal atoms crowd only each other, that a co-reactant's own O, N, halogen, Si, B, Al or Zn species crowd only each other (but for O beside a halide or oxide precursor), and that all the rest crowd each other. In DFT's layers those groups do crowd each other. The assumption stands in for a real layer's defects and for reactions on top of it, so the groups' amounts can add up to more than a real face holds. One further run has a single group. Where a layer was calculated in two cells, and its lone fragment binds more strongly in the wider one than in the narrower, that gain is left out, as is any smaller repulsion."}, "checks_against_measurements": ["This model missed our pass mark against published processes (70% of each outcome right, and temperatures within 50 K, better than guessing their median and 75% in order). So did an earlier version, whose cases guided its changes. It ran at its own doses, on flat faces, and is fitted to no case, but wasn't built blind to any. Growth counted, self-limited or not, at any temperature that the paper tried, unless one foreign solid stayed favoured. The figures are rev-vdW-DF2's. Its new cases are too few for a pass. Of 6 processes that grew the metal, it grew it in 3, but all of those are just old cases with one more dose. In 6 that grew an oxide or a nitride, it grew no metal, but nothing else either. For 7 precursors, its temperatures of decomposition were a mean 219 K from the published ones (42% of the absolute temperature; +162 K with its sign), or 120 K (23%; +40 K) if their carbon can become graphite, against 85 K for guessing their median. Many of the published ones are only upper bounds, and one is disputed. On the old cases, which are no test of the changes, it grew the metal in 19 of the 24 that did (RPBE in 4, and rev-vdW-DF2 in 2 if every adsorbate crowds every other), and wrongly in 3 of the 11 that didn't. It was off by 78 K (16%; +58 K) in 18 lowest reported temperatures of growth, against 47 K for guessing, and by 267 K (50%; +255 K) in 8 of decomposition, or 126 K (24%; +37 K) with graphite, against 86 K. Temperatures outside 50 to 650 °C count as those ends, and without graphite 9 of the 15 precursors didn't decompose below 650 °C. Most of the processes that grew the metal burn the ligands of Ru, Rh or Ir, and none confirms the model's growth from a chloride, or of a silicide or an aluminide.", "Against the tabulated enthalpies of 26 whole reactions of 12 precursors (halides, carbonyls and RuO₄), for each molecule of precursor, the mean absolute error was 1.57 eV (47% of the mean size) in rev-vdW-DF2, 1.59 (47%) in r²SCAN+rVV10, 1.94 (57%) in optB88-vdW and 1.76 (52%) in RPBE. Every one was too far uphill in every method, so the methods' spread doesn't show this error. VASP repeated three of them in all but RPBE, and was a further 0.05 to 0.36 eV uphill (2% to 13% of the error). In rev-vdW-DF2, 93 differences between them of over 0.3 eV (5.1 on average) were 15% off, and 95% had the right sign. So rev-vdW-DF2 missed our pass mark (0.5 eV and 15%). For 3 that burn two precursors' ligands, the mean absolute error was 5.53 eV (8.9% of the mean size) in rev-vdW-DF2, 4.46 (7.1%) in r²SCAN+rVV10, 5.67 (9.1%) in optB88-vdW and 4.88 (7.8%) in RPBE. So rev-vdW-DF2 missed our pass mark (the same).", "Against 15 barriers of small molecules on Ru, Rh, Ir and NiAl, derived from measurements (three are those of functionals that match molecular beams, one of them RPBE), the mean absolute error was 0.41 eV (46% of the mean size) in rev-vdW-DF2, 0.50 (55%) in r²SCAN+rVV10, 0.35 (39%) in optB88-vdW and 0.16 (18%) in RPBE. On average rev-vdW-DF2 put the 7 from the gas 0.56 eV (77%) too low, the 5 splittings on the surface 0.29 eV (31%) too low and the 3 recombinations 0.28 eV (22%) too high. In rev-vdW-DF2, 29 differences between them of over 0.2 eV (0.87 on average) were 58% off, and 86% had the right sign. So rev-vdW-DF2 missed our pass mark (0.2 eV and 25%, with differences under 50% off and 85% right in sign). RPBE met it. Trends between faces are barely tested. No measured case had a halogen, a precursor or a large ligand, or was on Mo or a silicide.", "Against 9 binding energies of H, O and small molecules on Ru, Rh and Ir, derived from measurements, the mean absolute error was 0.33 eV (29% of the mean size) in rev-vdW-DF2, 0.49 (43%) in r²SCAN+rVV10, 0.33 (29%) in optB88-vdW and 0.29 (25%) in RPBE. In rev-vdW-DF2, all of them were too strong. RPBE's error is mostly that of NH₃ and two alkanes, which it binds too weakly or not at all. In rev-vdW-DF2, 7 differences between them of over 0.2 eV (0.61 on average) were 25% off, and 100% had the right sign. So rev-vdW-DF2 missed our pass mark (0.2 eV and 25%, with differences under 50% off and 85% right in sign). Trends between faces are barely tested. No measured case had a halogen, a precursor or a large ligand, or was on Mo or a compound."], "this_network": {"fragments": 58, "steps": {"with a saddle": 85, "dropped, since a fragment of theirs falls apart by itself": 1}, "layers": 13}, "how_steps_are_given": "Each functional's list is the reaction energy and the barrier (electronic, in eV), and log10 of the rate constant per second at 200, 300 and 400 °C. All are for the bare face, and count from reactants that lie apart, so crowding changes them. A rate is the constant times each reactant's coverage, and a landing's is for one site at its dose's pressure. The bonds and the prefactor are rev-vdW-DF2's, and the prefactor goes with the electronic barrier at 300 °C. The lists of fastest steps rank only scissions, chosen transfers and desorption, and not additions or most other reverse steps, which may be faster.", "cycle": {"simulation": "rev-vdW-DF2's at 100 °C", "outcome": "self-limited growth, off the film's composition, with solid C favoured", "its last cycle's balance for each Ni atom, to two figures, without traces but with side reactions, which an endless supply of gas can make huge": "Ni(CH2CHCH2)2(g) → Ni(s) + CH3CHCH2(g) + 0.99 CH2CCH2(g)", "route": "One closed route along that cycle's net flows, for one unit of Ni. Others run beside it, so its net reaction needn't be the balance. On balance this route takes up no SiH3Cl.", "net": {"reaction": "Ni(CH2CHCH2)2(g) → Ni(s) + CH3CHCH2(g) + CH2CCH2(g)", "electronic energy, and free energy at 200, 300 and 400 °C with each gas at 1 bar, in eV": {"rev-vdW-DF2": [0.23, -0.68, -0.86, -1.04], "r²SCAN+rVV10": [0.3, -0.61, -0.79, -0.96], "optB88-vdW": [0.18, -0.73, -0.91, -1.08], "RPBE": [0.12, -0.79, -0.96, -1.14]}, "agreement": "The functionals agree on the sign at 300 °C, where they differ by up to 0.17 eV, or 19% of its mean size.", "by_other_methods": {"about": "Enthalpy at 298 K, partly from measurement. The gases and the solid's free atoms are in each method, in Gaussians, with rev-vdW-DF2's vibrations. The atoms condense by their elements' measured enthalpies of sublimation (CRC Handbook, 2000), and a compound forms from its elements in rev-vdW-DF2. It has no spin–orbit coupling, whose lowering of a heavy atom would put deposition further downhill. No rate or simulation uses it. Against the tabulated enthalpies of 12 reductions of gaseous halides and oxides by H₂, the mean absolute error was 0.46 eV (20% of the mean size) in ωB97M-V, 0.55 (23%) in ωB97M(2) and 0.35 (15%) in CCSD(T). So ωB97M-V missed our pass mark (0.5 eV and 15%). On the 26 reactions by which the slabs' methods were checked, the mean absolute error was 0.72 eV (21% of the mean size) in ωB97M-V, 0.85 (25%) in ωB97M(2) and 0.32 (9.4%) in CCSD(T). On the 3 that burn ligands, the mean absolute error was 1.68 eV (2.7% of the mean size) in ωB97M-V, 1.68 (2.7%) in ωB97M(2) and 0.32 (2.1%) in CCSD(T) (on the 1 that gave a value). No scored case had Rh or Ir. The double hybrid ωB97M(2) can break down on Ni and Co complexes: it gives 4.0 eV for Ni(CO)4 → Ni + 4 CO, over twice CCSD(T)'s 1.9. No scored case had Co.", "enthalpy_at_25_°C_eV": {"CCSD(T)": 0.39, "ωB97M-V": -0.54, "ωB97M(2)": 1.32}}}, "doses": [{"dose": "Ni(CH2CHCH2)2", "sum": "Ni(CH2CHCH2)2(g) + 2 Ni(CH2CHCH)* → Ni(s) + 2 Ni(CH2CHCH2)(CH2CHCH)*", "steps": [{"step": "Ni(CH2CHCH2)2(g) → Ni(CH2CHCH2)2*", "rev-vdW-DF2": [-3.05, 0.0, 3.8, 3.8, 3.8], "r²SCAN+rVV10": [-3.36, 0.0, 3.8, 3.8, 3.8], "optB88-vdW": [-2.93, 0.0, 3.8, 3.8, 3.8], "RPBE": [-1.37, 0.0, 3.8, 3.8, 3.8]}, {"step": "Ni(CH2CHCH2)2* → Ni(CH2CHCH2)* + CH2CHCH2*", "rev-vdW-DF2": [-0.34, 0.34, 9.6, 10.2, 10.6], "r²SCAN+rVV10": [-0.39, 0.33, 9.6, 10.2, 10.7], "optB88-vdW": [-0.33, 0.35, 9.4, 10.1, 10.5], "RPBE": [-0.48, 0.32, 9.8, 10.4, 10.8], "bonds_at_the_saddle": "Ni–C 2.66 Å", "log10_prefactor": 13.1}, {"step": "Ni(CH2CHCH)* → Ni* + CH2CHCH*", "times": "2", "rev-vdW-DF2": [0.13, 0.41, 8.6, 9.4, 9.9], "r²SCAN+rVV10": [0.24, 0.54, 7.2, 8.2, 8.9], "optB88-vdW": [0.01, 0.36, 9.1, 9.8, 10.3], "RPBE": [0.03, 0.37, 9.0, 9.7, 10.2], "bonds_at_the_saddle": "Ni–C 2.71 Å", "log10_prefactor": 12.9}, {"step": "Ni* + CH2CHCH2* → Ni(CH2CHCH2)*", "rev-vdW-DF2": [-0.02, 0.26, 10.2, 10.6, 10.9], "r²SCAN+rVV10": [-0.21, 0.19, 10.9, 11.2, 11.4], "optB88-vdW": [0.09, 0.29, 9.9, 10.4, 10.7], "RPBE": [0.12, 0.34, 9.3, 9.9, 10.3], "bonds_at_the_saddle": "Ni–C 2.62 Å", "log10_prefactor": 12.9}, {"step": "Ni(CH2CHCH2)* + CH2CHCH* → Ni(CH2CHCH2)(CH2CHCH)*", "times": "2", "rev-vdW-DF2": [-0.01, 0.4, 8.5, 9.3, 9.8], "r²SCAN+rVV10": [0.09, 0.52, 7.2, 8.2, 8.9], "optB88-vdW": [0.0, 0.37, 8.8, 9.5, 10.0], "RPBE": [0.08, 0.51, 7.4, 8.3, 9.0], "bonds_at_the_saddle": "Ni–C 3.27 Å", "log10_prefactor": 12.8}, {"step": "Ni* → Ni(s)", "reaction_energy_eV": {"rev-vdW-DF2": -0.06, "r²SCAN+rVV10": -0.2, "optB88-vdW": -0.02, "RPBE": 0.08}}]}, {"dose": "SiH3Cl", "sum": "2 Ni(CH2CHCH2)(CH2CHCH)* → 2 Ni(CH2CHCH)* + CH3CHCH2(g) + CH2CCH2(g)", "steps": [{"step": "Ni(CH2CHCH2)(CH2CHCH)* → Ni(CH2CHCH2)* + CH2CHCH*", "times": "2", "rev-vdW-DF2": [0.01, 0.41, 8.1, 8.9, 9.5], "r²SCAN+rVV10": [-0.09, 0.43, 7.9, 8.7, 9.3], "optB88-vdW": [0.0, 0.37, 8.5, 9.3, 9.8], "RPBE": [-0.08, 0.42, 8.0, 8.8, 9.4], "bonds_at_the_saddle": "Ni–C 3.27 Å", "log10_prefactor": 12.5}, {"step": "Ni(CH2CHCH2)* → Ni(CH2CCH2)* + H*", "rev-vdW-DF2": [0.65, 1.03, 3.7, 5.4, 6.6], "r²SCAN+rVV10": [0.66, 1.09, 3.0, 4.8, 6.1], "optB88-vdW": [0.75, 1.0, 4.0, 5.6, 6.8], "RPBE": [0.71, 1.07, 3.2, 5.0, 6.3], "bonds_at_the_saddle": "C–H 2.46 Å", "log10_prefactor": 14.4}, {"step": "Ni(CH2CHCH2)* + H* → Ni* + CH3CHCH2*", "note": "Its top is the highest of several saddles.", "rev-vdW-DF2": [-0.2, 0.44, 8.1, 9.0, 9.6], "r²SCAN+rVV10": [0.0, 0.43, 8.3, 9.1, 9.7], "optB88-vdW": [-0.39, 0.49, 7.7, 8.6, 9.2], "RPBE": [-0.45, 0.47, 7.8, 8.7, 9.3], "bonds_at_the_saddle": "Ni–C 2.01 Å, C–H 1.52 Å", "log10_prefactor": 12.9}, {"step": "Ni(CH2CCH2)* → Ni* + CH2CCH2*", "rev-vdW-DF2": [0.11, 0.4, 8.7, 9.4, 9.9], "r²SCAN+rVV10": [0.27, 0.52, 7.4, 8.3, 9.0], "optB88-vdW": [0.02, 0.36, 9.2, 9.8, 10.3], "RPBE": [0.02, 0.39, 8.8, 9.5, 10.0], "bonds_at_the_saddle": "Ni–C 2.54 Å", "log10_prefactor": 12.9}, {"step": "CH3CHCH2* → CH3CHCH2(g)", "rev-vdW-DF2": [1.38, 1.38, 3.0, 5.4, 7.0], "r²SCAN+rVV10": [1.55, 1.55, 1.2, 3.9, 5.8], "optB88-vdW": [1.37, 1.37, 3.1, 5.5, 7.1], "RPBE": [0.62, 0.62, 11.1, 12.1, 12.7], "log10_prefactor": 17.5}, {"step": "Ni* + CH2CHCH* → Ni(CH2CHCH)*", "times": "2", "rev-vdW-DF2": [-0.13, 0.28, 10.5, 10.9, 11.3], "r²SCAN+rVV10": [-0.24, 0.3, 10.3, 10.8, 11.1], "optB88-vdW": [-0.01, 0.35, 9.8, 10.3, 10.7], "RPBE": [-0.03, 0.34, 9.9, 10.5, 10.8], "bonds_at_the_saddle": "Ni–C 2.71 Å", "log10_prefactor": 13.4}, {"step": "CH2CCH2* → CH2CCH2(g)", "rev-vdW-DF2": [1.75, 1.75, -0.7, 2.4, 4.6], "r²SCAN+rVV10": [1.97, 1.97, -3.0, 0.5, 2.9], "optB88-vdW": [1.63, 1.63, 0.6, 3.5, 5.5], "RPBE": [0.88, 0.88, 8.6, 10.1, 11.1], "log10_prefactor": 17.8}]}]}, "competing_reactions": {"fastest_steps_of_each_reactant_and_ligand": {"Ni(CH2CHCH2)2*": [{"step": "Ni(CH2CHCH2)2* → Ni(CH2CHCH2)* + CH2CHCH2*", "values": "as above"}, {"step": "Ni(CH2CHCH2)2* → Ni(CH2CHCH2)(CH2CHCH)* + H*", "rev-vdW-DF2": [0.28, 0.75, 6.2, 7.4, 8.2], "r²SCAN+rVV10": [0.25, 0.75, 6.2, 7.4, 8.2], "optB88-vdW": [0.36, 0.83, 5.4, 6.7, 7.7], "RPBE": [0.33, 0.82, 5.5, 6.8, 7.7], "bonds_at_the_saddle": "C–H 1.81 Å", "log10_prefactor": 14.0}, {"step": "Ni(CH2CHCH2)2* + H* → Ni(CH2CHCH2)* + CH3CHCH2*", "rev-vdW-DF2": [-0.56, 0.81, 4.2, 5.7, 6.8], "r²SCAN+rVV10": [-0.59, 0.91, 3.2, 4.8, 6.0], "optB88-vdW": [-0.64, 0.78, 4.5, 6.0, 7.0], "RPBE": [-0.82, 0.84, 3.8, 5.4, 6.5], "bonds_at_the_saddle": "Ni–C 2.14 Å, C–H 1.65 Å", "log10_prefactor": 12.8}, {"step": "Ni(CH2CHCH2)2* → Ni(CH2CHCH2)2(g)", "rev-vdW-DF2": [3.05, 3.05, -14.1, -8.5, -4.6], "r²SCAN+rVV10": [3.36, 3.36, -17.5, -11.3, -7.0], "optB88-vdW": [2.93, 2.93, -12.8, -7.4, -3.7], "RPBE": [1.37, 1.37, 3.8, 6.3, 8.0], "log10_prefactor": 18.3}], "SiH3Cl*": [{"step": "SiH3Cl* → SiH2Cl* + H*", "rev-vdW-DF2": [-0.38, 0.04, 12.9, 13.0, 13.0], "r²SCAN+rVV10": [-0.49, 0.04, 12.9, 13.0, 13.0], "optB88-vdW": [-0.24, 0.05, 12.8, 12.9, 12.9], "RPBE": [-0.37, 0.05, 12.8, 12.9, 12.9], "bonds_at_the_saddle": "Si–H 2.10 Å", "log10_prefactor": 13.3}, {"step": "SiH3Cl* → SiH3* + Cl*", "rev-vdW-DF2": [-0.56, 0.6, 6.5, 7.6, 8.4], "r²SCAN+rVV10": [-0.7, 0.62, 6.4, 7.5, 8.3], "optB88-vdW": [-0.46, 0.64, 6.1, 7.3, 8.1], "RPBE": [-0.43, 0.66, 5.9, 7.1, 7.9], "bonds_at_the_saddle": "Si–Cl 3.14 Å", "log10_prefactor": 12.9}, {"step": "SiH3Cl* → SiH3Cl(g)", "rev-vdW-DF2": [1.84, 1.84, -2.5, 0.9, 3.2], "r²SCAN+rVV10": [2.12, 2.12, -5.4, -1.6, 1.1], "optB88-vdW": [1.7, 1.7, -1.0, 2.1, 4.2], "RPBE": [1.07, 1.07, 5.8, 7.7, 9.0], "log10_prefactor": 17.0}], "CH2CHCH2*": [{"step": "CH2CHCH2* → CH2CHCH* + H*", "rev-vdW-DF2": [0.63, 0.92, 4.5, 5.9, 7.0], "r²SCAN+rVV10": [0.54, 0.92, 4.5, 5.9, 7.0], "optB88-vdW": [0.7, 0.98, 3.8, 5.3, 6.5], "RPBE": [0.73, 1.1, 2.5, 4.3, 5.6], "bonds_at_the_saddle": "C–H 1.99 Å", "log10_prefactor": 14.0}, {"step": "CH2CHCH2* → CH2CCH2* + H*", "rev-vdW-DF2": [0.74, 1.2, 1.6, 3.5, 4.9], "r²SCAN+rVV10": [0.72, 1.16, 2.0, 3.9, 5.2], "optB88-vdW": [0.85, 1.36, -0.1, 2.1, 3.7], "RPBE": [0.84, 1.43, -0.9, 1.5, 3.1], "bonds_at_the_saddle": "C–H 1.89 Å", "log10_prefactor": 14.1}, {"step": "CH2CHCH2* → CH2CH* + CH2*", "rev-vdW-DF2": [0.84, 1.21, 0.1, 2.2, 3.8], "r²SCAN+rVV10": [0.72, 1.18, 0.4, 2.5, 4.0], "optB88-vdW": [0.83, 1.28, -0.6, 1.6, 3.3], "RPBE": [0.9, 1.32, -1.1, 1.3, 2.9], "bonds_at_the_saddle": "C–C 2.10 Å", "log10_prefactor": 12.9}]}, "the_precursor_alone": {"about": "One dose and purge of the precursor on the clean face at 400 °C, in rev-vdW-DF2's simulation.", "gases_given_off_less_taken_up_per_nm2": {"CH2CCH2(g)": 200000, "Ni(CH2CHCH2)2(g)": -170000, "CH3CHCH2(g)": 150000, "H2(g)": 25000, "C2H2(g)": 520, "C2H4(g)": 26, "CH4(g)": 13}, "left_on_each_nm2": {"Ni*": 3.9, "C2*": 3.6}, "one_of_its_routes": "Ni(CH2CHCH2)2(g) → Ni(s) + CH3CHCH2(g) + CH2CCH2(g)", "steps": [{"step": "Ni(CH2CHCH2)2(g) → Ni(CH2CHCH2)2*", "values": "as above"}, {"step": "Ni(CH2CHCH2)2* → Ni(CH2CHCH2)* + CH2CHCH2*", "values": "as above"}, {"step": "CH2CHCH2* → CH2CCH2* + H*", "values": "as above"}, {"step": "Ni(CH2CHCH2)* + H* → Ni* + CH3CHCH2*", "values": "as above"}, {"step": "CH3CHCH2* → CH3CHCH2(g)", "values": "as above"}, {"step": "CH2CCH2* → CH2CCH2(g)", "values": "as above"}, {"step": "Ni* → Ni(s)", "values": "as above"}]}, "by_thermodynamics": {"about": "Each reactant's most favourable overall reaction by itself or with the film, whatever its rate, among the calculated solids and this network's gases, by rev-vdW-DF2's free energy at 300 °C.", "Ni(CH2CHCH2)2": {"reaction": "12/7 Ni2Si(s) + Ni(CH2CHCH2)2(g) → 1/7 Ni31Si12(s) + 7/2 C(s) + 5/2 CH4(g)", "electronic energy, and free energy at 200, 300 and 400 °C with each gas at 1 bar, in eV": {"rev-vdW-DF2": [-4.05, -4.83, -4.98, -5.12], "r²SCAN+rVV10": [-4.15, -4.93, -5.08, -5.22], "optB88-vdW": [-4.08, -4.86, -5.01, -5.15], "RPBE": [-3.46, -4.24, -4.39, -4.53]}, "agreement": "The functionals agree on the sign at 300 °C, where they differ by up to 0.69 eV, or 14% of its mean size."}, "SiH3Cl": {"reaction": "3/4 Ni2Si(s) + SiH3Cl(g) → 3/2 NiSi(s) + 1/4 SiCl4(g) + 3/2 H2(g)", "electronic energy, and free energy at 200, 300 and 400 °C with each gas at 1 bar, in eV": {"rev-vdW-DF2": [-0.48, -0.79, -0.85, -0.9], "r²SCAN+rVV10": [-0.42, -0.73, -0.79, -0.85], "optB88-vdW": [-0.39, -0.7, -0.75, -0.81], "RPBE": [-0.24, -0.56, -0.61, -0.67]}, "agreement": "The functionals agree on the sign at 300 °C, where they differ by up to 0.24 eV, or 32% of its mean size."}}, "decomposition_in_the_gas": {"method": "Single points in Gaussian bases in our DFT code, on PBE0-D3(BJ) structures, for the single steps that a search with the learned potential OrbMol-v2 found likeliest. Saddles have transition-state theory's rates, and bonds that break without one a ceiling, from rejoining at every collision. The rates are for 10 Pa of the vapour in 100 Pa of N2, and are forward ones alone, so less is lost where the products rejoin. Surfaces, chains and routes of several steps aren't counted, and can be far faster. Against 5 measured rates of silanes' and aluminium alkyls' eliminations at high pressure, the rates were off by a mean factor of 18.1 in ωB97M-V, 19.8 in PBE0-D3(BJ) and 86.0 in r²SCAN-D4. As free-energy barriers, in ωB97M-V, 8 differences between them of over 0.2 eV (0.68 on average) were 29% off, and 100% had the right sign. So ωB97M-V missed our pass mark (tenfold, with differences under 50% off and 85% right in sign). No transition metal's rate was checked, nor the slowing at low pressure. These rates aren't in the simulation.", "Ni(CH2CHCH2)2": {"fastest_at_400_°C": "Ni(CH2CHCH2)2 → Ni + CH2CHCH2CH2CHCH2", "doubts": ["Some of these results are doubtful; see the notes after them."], "log10 of a ceiling on the calculated channels' forward rate per second at 200, 300 and 400 °C": {"ωB97M-V": [-9.1, -4.5, -1.2], "PBE0-D3(BJ)": [-11.0, -6.0, -2.5], "r²SCAN-D4": [-18.6, -11.8, -7.0], "ωB97M(2)": [-25.7, -17.7, -12.1], "CCSD(T)": [-18.4, -12.1, -7.7]}, "notes_on_the_results": {"doubts": ["The fastest channel, Ni(CH2CHCH2)2 → Ni + CH2CHCH2CH2CHCH2, needs a change of spin, so its real rate may be lower by many powers of ten.", "ωB97M-V's energy of Ni(CH2CHCH2)2 → Ni + CH2CHCH2CH2CHCH2 is 84 kJ/mol below CCSD(T)'s 334 (both electronic), so the main value is unsure.", "The energy of Ni(CH2CHCH2)2 → Ni + CH2CHCH2CH2CHCH2 by ωB97M(2) lies 66 kJ/mol outside the other functionals' 250 to 357 (all electronic). Either side may be wrong."]}}, "SiH3Cl": {"fastest_at_400_°C": "SiH3Cl → SiHCl + H2", "log10 of the calculated channels' forward rate per second at 200, 300 and 400 °C": {"ωB97M-V": [-16.1, -11.2, -7.7], "PBE0-D3(BJ)": [-14.9, -10.2, -6.9], "r²SCAN-D4": [-14.4, -9.8, -6.6], "ωB97M(2)": [-17.2, -12.1, -8.5], "CCSD(T)": [-16.5, -11.5, -8.0]}}}}, "simulated_growth": {"about": "Simulated every 25 °C. Growth is the metal's atoms a nm² in the last cycle, and counts from 0.15. It's unlimited, as in chemical vapour deposition, if it's over 30 or if a dose of the precursor by itself still deposits over a quarter as much after 200 to 1,900 s of it, on the shared steps, which lack any traps or routes that this cycle's add. That deposit may then still be changing, by tenfold or more. What one reactant deposits otherwise is named at about that share, and etching is a net loss of the metal. Such rates assume an endless supply of gas. Self-limited growth needn't be saturated, since the cycle may clear the residues that stop a reactant by itself. A window is where growth is self-limited, the metal's share of the deposit is within 9 at.% of the film's, the precursor doesn't go on depositing with its residues, and no foreign solid is named. One is named only if it's favoured at the end of every dose (in unlimited growth, of the precursor's), among the elements and the incomplete set of compounds, nearly all binary, that were calculated. The face also has to hold over one atom a nm² of each of its foreign elements, even if only in whole ligands, so a solid may be favoured within a window too. Of several, the one that gains most for each of its atoms is named, though another may be more stable. Where the cycles swing, and no solid passes that test in all of them, one that passes it in over half of them is named. Wherever growth passed those tests as self-limited, up to five cycles were also run with the precursor's dose 100 times as long, and likewise with that of any co-reactant with Al or Zn. The precursor's part of a deposit is its metal, and that co-reactant's is all the rest. Unless that part was then under 4.5 atoms a nm², or under 7.5 times the usual growth, whole runs followed with the dose 10 and 100 times as long, and one that swings gives its mean. A rise from one length to the next is steep if each usual dose's length adds over 0.15 atoms a nm², and over a quarter of the usual growth. Growth doesn't count as self-limited where that part passes 45 atoms a nm² (80 for the precursor on a metal, with a co-reactant of Si or B, or with one of Al or Zn where the precursor alone deposits under 0.15) with or after a steep rise, even if it then levels off. Where the hundredfold dose gave under 45, but over 13.5 and over 22.5 times the usual growth, a dose 1,000 times as long was run too, which counts only if its own rise is steep. All those runs start from the clean face, which a longer dose can poison sooner, so a rise can be missed. The amounts are given up to 400 °C, and not for the further runs. All four functionals put every checked deposition from a halide, a carbonyl or RuO4 too far uphill, by about half of its enthalpy's mean size, so a lack of growth, or etching, may be false even where they agree.", "doubt": "Any metal from the precursor by itself grows at this compound face's rates, though it would soon cover the face, so such growth may be false. At 225 °C in optB88-vdW the deposit rises in step with the precursor's dose, though the precursor alone deposits almost nothing. That run has only the shared steps, and may crowd the precursor's own O, N or Si differently, so either result may be false. As the precursor lands, a ligand already lets go of much of its hold on the metal, so its binding includes that, and its first barriers aren't those of the whole molecule. Whether a search finds such a form is partly chance, and can make similar precursors' binding differ by over 2 eV. The precursor's carbon has no sink in the model's main runs, so any that stays shuts the face, and limits the growth by assumption. A lack of deposition by the precursor alone, or a window's upper end, is therefore no sign that it's stable. In the other limit, if its carbon can also become graphite with no barrier, which may be too easy, the precursor alone first goes on depositing at 125 °C in rev-vdW-DF2. Only bare C atoms and chains become graphite, so any other fragments can jam the face, and delay that by over 100 K. Growth counts as self-limited at 150 to 200 °C in optB88-vdW, though it's unlimited at a lower temperature. Only thresholds tell the two apart, so it may still rise in step with the dose. At 150 °C in optB88-vdW the cycles don't settle, but swing, and their mean is given. Such swings need the model's uniform layer, and may not be real. In rev-vdW-DF2 at 225 to 300 °C a dose converts or removes nearly all of the main solid in the one layer within reach, so with a deeper reach it might go on. Near or below the simulated amounts of Si* and SiCl*, DFT's layers rebuild the face or react, so their saturation is unsure, and a real face may go on reacting.", "rev-vdW-DF2": {"outcomes": {"50 to 75 °C": "no growth of Ni2Si, with solid C favoured", "100 °C": "self-limited growth, off the film's composition, with solid C favoured", "125 °C": "unlimited growth, off the film's composition, with solid C favoured", "150 to 200 °C": "unlimited growth, off the film's composition, with solid C favoured; the precursor by itself deposits more if its residues can form Ni3C (which is unstable to its elements at 300 °C, and so stands for an impure film)", "225 °C": "unlimited growth, off the film's composition, with solid C favoured; a dose converts or removes nearly all of the main solid within reach, so the amounts may depend on that assumed depth; the precursor by itself deposits more if its residues can form Ni3C (which is unstable to its elements at 300 °C, and so stands for an impure film)", "250 to 300 °C": "unlimited growth, off the film's composition, with solid C favoured; a dose converts or removes nearly all of the main solid within reach, so the amounts may depend on that assumed depth", "325 to 650 °C": "unlimited growth, off the film's composition, with solid C favoured"}, "°C": [100, 150, 200, 250, 300, 350, 400], "Ni in a cycle": [0.26, 0.85, 4.8, 66, 580, 7600, 93000], "Si in a cycle": [0, 0, 4.8, 66, 1200, 15000, 190000], "Ni from the precursor alone, with no sink for its carbon": [0, 0.32, 1.7, 21, 460, 180000, 170000], "the same if its residues can form solids": [0, 0.43, 2.7, 23, 500, 180000, 170000], "Ni from the precursor alone, if its residues can form solids, and its carbon graphite, with no barrier": [0, 1.9, 5.6, 45, 750, 180000, 170000], "still_changing_in_the_last_cycle": "150 to 175 °C", "C left in broken ligands by its first dose": [8.7, 2.9, 3.9, 4.0, 5.6, 3.9, 7.3], "at_75_°C_where_the_cycles_give_no_growth": {"left_on_each_nm2": {"SiCl*": 10, "Ni(CH2CHCH)*": 2.8, "Ni*": 2.2, "Ni(CH2CHCH2)(CH2CHCH)*": 0.42}}}, "r²SCAN+rVV10": {"outcomes": {"50 to 75 °C": "no growth of Ni2Si, with solid C favoured", "100 to 150 °C": "self-limited growth, off the film's composition, with solid C favoured", "175 °C": "self-limited growth, with solid C favoured; a dose converts or removes nearly all of the main solid within reach, so the amounts may depend on that assumed depth", "200 °C": "self-limited growth, with solid C favoured", "225 °C": "growth, with solid C favoured; a dose converts or removes nearly all of the main solid within reach, so the amounts may depend on that assumed depth; the deposit rises steeply with a longer dose of Ni(CH2CHCH2)2, to several layers", "250 °C": "unlimited growth, with solid C favoured; a dose converts or removes nearly all of the main solid within reach, so the amounts may depend on that assumed depth; the precursor by itself deposits more if its residues can form Ni3C (which is unstable to its elements at 300 °C, and so stands for an impure film)", "275 to 325 °C": "unlimited growth, off the film's composition, with solid C favoured; a dose converts or removes nearly all of the main solid within reach, so the amounts may depend on that assumed depth", "350 to 650 °C": "unlimited growth, off the film's composition, with solid C favoured"}, "°C": [100, 150, 200, 250, 300, 350, 400], "Ni in a cycle": [4.7, 6.9, 17, 44, 390, 3000, 23000], "Si in a cycle": [5.0, 5.4, 8.4, 26, 780, 6100, 46000], "Ni from the precursor alone, with no sink for its carbon": [0.0054, 0.42, 0.83, 12, 260, 2900, 23000], "the same if its residues can form solids": [0.0053, 0.43, 0.97, 15, 280, 3200, 25000], "Ni from the precursor alone, if its residues can form solids, and its carbon graphite, with no barrier": [0, 1.8, 7.5, 56, 620, 5600, 170000], "atoms a nm² in a cycle with longer doses of Ni(CH2CHCH2)2": {"175 °C": {"times as long": [1, 10, 100], "Ni": [8.6, 15, 85], "Si": [5.8, 8.9, 8.5]}, "200 °C": {"times as long": [1, 10, 100], "Ni": [17, 28, 220], "Si": [8.4, 9.0, 9.1]}, "225 °C": {"times as long": [1, 10, 100], "Ni": [19, 80, 560], "Si": [12, 12, 13]}}, "still_changing_in_the_last_cycle": "50 to 75 °C", "C left in broken ligands by its first dose": [9.0, 8.6, 6.1, 5.7, 10, 8.8, 7.0], "at_75_°C_where_the_cycles_give_no_growth": {"left_on_each_nm2": {"SiCl*": 11, "Ni(CH2CHCH2)(CH2CHCH)*": 1.5, "Ni(CH2CHCH)*": 1.2}, "most_limiting_step": "The face is still slowly filling with C, of which the doses remove less than they bring."}}, "optB88-vdW": {"outcomes": {"50 to 75 °C": "no growth of Ni2Si, with solid C favoured", "100 °C": "self-limited growth, off the film's composition, with solid C favoured", "125 °C": "unlimited growth, off the film's composition, with solid C favoured", "150 °C": "self-limited growth, with solid C favoured", "175 °C": "self-limited growth, off the film's composition, with solid C favoured", "200 °C": "self-limited growth, with solid C favoured", "225 °C": "growth, off the film's composition, with solid C favoured; a dose converts or removes nearly all of the main solid within reach, so the amounts may depend on that assumed depth; the deposit rises steeply with a longer dose of Ni(CH2CHCH2)2, to several layers", "250 to 300 °C": "unlimited growth, off the film's composition, with solid C favoured; a dose converts or removes nearly all of the main solid within reach, so the amounts may depend on that assumed depth", "325 to 650 °C": "unlimited growth, off the film's composition, with solid C favoured"}, "°C": [100, 150, 200, 250, 300, 350, 400], "Ni in a cycle": [0.84, 2.8, 9.7, 67, 1400, 23000, 170000], "Si in a cycle": [0, 1.4, 6.0, 110, 2700, 47000, 340000], "Ni from the precursor alone, with no sink for its carbon": [0, 0.13, 0.018, 0.028, 950, 180000, 170000], "Ni from the precursor alone, if its residues can form solids, and its carbon graphite, with no barrier": [0, 2.5, 4.7, 73, 2000, 180000, 170000], "atoms a nm² in a cycle with longer doses of Ni(CH2CHCH2)2": {"175 °C": {"times as long": [1, 10, 100], "Ni": [2.8, 13, 26], "Si": [2.0, 6.5, 14]}, "200 °C": {"times as long": [1, 10, 100], "Ni": [9.7, 29, 140], "Si": [6.0, 29, 140]}, "225 °C": {"times as long": [1, 10, 100], "Ni": [26, 99, 720], "Si": [26, 99, 720]}}, "still_changing_in_the_last_cycle": "125 °C", "where_the_layer_swings_from_cycle_to_cycle_so_that_the_last_ones'_mean_is_given": "150 °C", "C left in broken ligands by its first dose": [8.6, 1.5, 2.4, 2.5, 6.8, 4.2, 6.0], "at_75_°C_where_the_cycles_give_no_growth": {"left_on_each_nm2": {"SiCl*": 8.9, "Ni(CH2CHCH2)(CH2CHCH)*": 2.2, "Ni*": 1.1, "NiCl2*": 0.64}, "most_limiting_step": "Ni(CH2CHCH2)* → Ni(CH2CCH2)* + H*, in the dose and purge of SiH3Cl. Its barrier on the bare face is 1.00 eV. Made ten times faster both ways, it raises the growth a few cycles later from 8.7e-05 to 0.55, the most of 9 tried that pile up no residue. Over the last 20 of 200 more cycles the mean growth is 0.57 with that haste, and 5.4e-05 without."}}, "RPBE": {"outcomes": {"50 to 75 °C": "self-limited growth, off the film's composition, with solid C favoured", "100 to 425 °C": "unlimited growth, off the film's composition, with solid C favoured", "450 to 600 °C": "unlimited growth, off the film's composition", "625 to 650 °C": "unlimited growth, off the film's composition, with solid C favoured"}, "°C": [100, 150, 200, 250, 300, 350, 400], "Ni in a cycle": [9.1, 3.9, 4.4, 17, 41, 41, 40], "Si in a cycle": [0, 6.9, 8.8, 34, 82, 82, 81], "Ni from the precursor alone, with no sink for its carbon": [8.0, 230, 4000, 35000, 130000, 170000, 170000], "Ni from the precursor alone, if its residues can form solids, and its carbon graphite, with no barrier": [8.0, 230, 4000, 35000, 130000, 180000, 170000], "atoms a nm² in a cycle with longer doses of Ni(CH2CHCH2)2": {"75 °C": {"times as long": [1, 10, 100], "Ni": [2.4, 6.9, 52]}}, "still_changing_in_the_last_cycle": "600 °C", "C left in broken ligands by its first dose": [6.3, 0.59, 0.0096, 0.04, 0.19, 0.79, 0.3]}, "rev-vdW-DF2, if every adsorbate crowds every other": {"50 °C": "no growth of Ni2Si", "75 °C": "unlimited growth, off the film's composition", "100 to 125 °C": "no growth of Ni2Si", "150 to 200 °C": "unlimited growth, off the film's composition, with solid C favoured", "225 to 325 °C": "no growth of Ni2Si", "350 to 375 °C": "unlimited growth, off the film's composition, with solid C favoured", "400 to 650 °C": "no growth of Ni2Si"}, "rev-vdW-DF2, if a metal atom can join or leave the film with one halogen, as at a kink": {"50 to 75 °C": "no growth of Ni2Si, with solid C favoured", "100 °C": "self-limited growth, off the film's composition, with solid C favoured", "125 °C": "unlimited growth, off the film's composition, with solid C favoured", "150 to 200 °C": "unlimited growth, off the film's composition, with solid C favoured; the precursor by itself deposits more if its residues can form Ni3C (which is unstable to its elements at 300 °C, and so stands for an impure film)", "225 °C": "unlimited growth, off the film's composition, with solid C favoured; a dose converts or removes nearly all of the main solid within reach, so the amounts may depend on that assumed depth; the precursor by itself deposits more if its residues can form Ni3C (which is unstable to its elements at 300 °C, and so stands for an impure film)", "250 to 300 °C": "unlimited growth, off the film's composition, with solid C favoured; a dose converts or removes nearly all of the main solid within reach, so the amounts may depend on that assumed depth", "325 to 650 °C": "unlimited growth, off the film's composition, with solid C favoured"}}, "one_simulated_cycle": {"about": "Cycle 100 of rev-vdW-DF2's simulation at 100 °C, on each nm². Only the largest amounts are given.", "doses": [{"dose": "Ni(CH2CHCH2)2", "gases_given_off_less_taken_up": {"Ni(CH2CHCH2)2(g)": -0.26, "CH2CCH2(g)": 0.084}, "left_after_its_purge": {"SiCl*": 11, "Ni*": 2.5, "Ni(CH2CHCH)*": 2.0, "Ni(CH2CHCH2)(CH2CHCH)*": 0.82, "C2*": 0.54}, "change_in_solids": {"Ni(s)": 0.59}}, {"dose": "SiH3Cl", "gases_given_off_less_taken_up": {"CH3CHCH2(g)": 0.26, "CH2CCH2(g)": 0.17}, "left_after_its_purge": {"SiCl*": 11, "Ni(CH2CHCH)*": 3.1, "Ni*": 2.5, "C2*": 0.31, "CHC*": 0.21, "Ni(CH2CCH2)*": 0.08}, "change_in_solids": {"Ni(s)": -0.33}}]}, "simulated_window_up_to_400_°C": {"rev-vdW-DF2": "none", "r²SCAN+rVV10": "none", "optB88-vdW": "none", "RPBE": "none", "agreement": "No functional has one.", "rev-vdW-DF2, if every adsorbate crowds every other": "none", "rev-vdW-DF2, if a metal atom can join or leave the film with one halogen, as at a kink": "none", "self-limited growth, without the window's other conditions": {"rev-vdW-DF2": "100 °C", "r²SCAN+rVV10": "100 to 200 °C", "optB88-vdW": "100 and 150 to 200 °C", "RPBE": "50 to 75 °C"}}}